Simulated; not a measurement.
{"step": "cyclo[CCCH2CH2CCHCH2CH]* → cyclo[CCCH2CH2CCCH2CH]* + H*", "face": "Rh(211)", "about": "Part of a network of reactions for the thermal atomic layer deposition of Rh on itself. The slab was cut from the crystal at rev-vdW-DF2's lattice (a = 3.811 Å), and is 8.4 Å thick, with its lowest 50% of atoms held. It has (111) terraces three atoms wide, between (100) steps. In rev-vdW-DF2's tests of this slab with Cl, CO and an adatom, a finer k-mesh than the energies' moved an energy of adsorption by up to 0.02 eV (1.3%), a wider cell (where the site was the same) by 0.006 eV (0.4%), and more held layers by 0.03 eV (1.7%), where the percentages are of those energies' mean size. The clean slab has no moment in rev-vdW-DF2, but r²SCAN+rVV10 has a magnetic state that is 2 meV an atom lower, which isn't used.", "method": "Plane-wave PAW DFT in our DFT code. rev-vdW-DF2 made the structures and vibrations, from starts that learned potentials proposed, and r²SCAN+rVV10, optB88-vdW and RPBE are single points on those structures. optB88-vdW is close kin to rev-vdW-DF2, so their agreement shows little, and RPBE has no dispersion, so it binds large fragments too weakly. A star marks what is adsorbed. Each fragment is alone in its cell on a clean face, where a film that grows is crowded and rough. Energies are electronic, with no zero-point energy unless they say so. The slab is Rh72, with its lowest 36 atoms held, in a cell of 1.07 nm² by 25 Å, with a dipole correction. Its k-mesh is 2×2 shifted for structures and 3×3 for energies, which are extrapolated from a Gaussian smearing of 0.2 eV. Each energy had a search for lower electronic states. rev-vdW-DF2's also tested for a magnet, and the other methods have spin only where it found one. Wavenumbers are with the slab held still, so by the reduced mass the stretch of a bond to one of its atoms is too low, by up to about half where that atom is much the lighter. Reactants and products are each at their lowest found, and apart, from runs that aren't among those timed here. Atoms count as bonded within 1.22 times the sum of their covalent radii plus 0.1 Å, and hollows of different stacking aren't told apart.", "search": "The learned potential PET-MAD began 18 scans and 40 guesses with the bonds half made, and refined the lowest, which it also tried at 24 other places. Another learned potential climbed from 32 copies of the lowest tops. DFT tried 3 of the lowest paths, and a lower one may exist. Moves between sites and conformers are taken to be faster than the step. One calculator jumped between all these structures, which is the likely cause of any warning on its trajectory's energy.", "known_errors": ["Against 15 barriers of small molecules on Ru, Rh, Ir and NiAl, derived from measurements (three are those of functionals that match molecular beams, one of them RPBE), the mean absolute error was 0.41 eV (46% of the mean size) in rev-vdW-DF2, 0.50 (55%) in r²SCAN+rVV10, 0.35 (39%) in optB88-vdW and 0.16 (18%) in RPBE. On average rev-vdW-DF2 put the 7 from the gas 0.56 eV (77%) too low, the 5 splittings on the surface 0.29 eV (31%) too low and the 3 recombinations 0.28 eV (22%) too high. In rev-vdW-DF2, 29 differences between them of over 0.2 eV (0.87 on average) were 58% off, and 86% had the right sign. So rev-vdW-DF2 missed our pass mark (0.2 eV and 25%, with differences under 50% off and 85% right in sign). RPBE met it. Trends between faces are barely tested. No measured case had a halogen, a precursor or a large ligand, or was on Mo or a silicide.", "A random 162 steps were searched again on PET-MAD alone, about three times as hard and from another seed. In rev-vdW-DF2 its top was over 0.1 eV lower (about 14% of a typical barrier) in 24, and that much higher in 11. Only 10 of the lower ones were converged saddles that lead to the products, and those were at most 0.5 eV lower.", "As a test of the program alone, VASP made r²SCAN+rVV10 single points on the same structures for 1099 steps of smaller fragments without spin. Its barriers differed from our DFT code's by a mean 0.004 eV (0.6% of their mean size), and by at most 0.03."], "outcome": "The top is a saddle that was converged on DFT's forces, with a negative curvature along its mode. DFT relaxations from its two sides gave the structures before and after it. Those could stop at 0.05 eV/Å, so either may be a shelf and no true minimum.", "top_above_the_reactants_eV": {"rev-vdW-DF2": 0.28, "r²SCAN+rVV10": 0.28, "optB88-vdW": 0.39, "RPBE": 0.56, "range": "0.28 eV, 74% of their mean size (0.11 eV without RPBE)"}, "reaction_energy_eV": {"rev-vdW-DF2": -0.66, "r²SCAN+rVV10": -0.75, "optB88-vdW": -0.57, "RPBE": -0.41, "range": "0.34 eV, 57% of their mean size (0.18 eV without RPBE)", "signs": "agree"}, "rates": {"about": "By transition-state theory, at kT/h over the highest in free energy of the top and the two sides, with no tunnelling, diffusion or count of equivalent paths. Where two fragments meet, a constant is per site, and is to be multiplied by both coverages. The adsorbate's atoms vibrate harmonically on a rigid slab, with imaginary modes and those under 50 cm⁻¹ raised to that, which understates the entropy of what is loosely bound.", "°C": [200, 300, 400], "forward": {"rev-vdW-DF2_zero_point_change_to_the_top_eV": -0.15, "rev-vdW-DF2_prefactor_over_the_top_at_300_°C_per_s": "4.6e+12", "log10_rate_constant_per_s": {"rev-vdW-DF2": [11.2, 11.5, 11.7], "r²SCAN+rVV10": [11.2, 11.5, 11.8], "optB88-vdW": [10.0, 10.5, 10.9], "RPBE": [8.2, 9.0, 9.6], "range": [3.0, 2.5, 2.2], "range_without_RPBE": [1.2, 1.0, 0.9]}}, "backward": {"rev-vdW-DF2_zero_point_change_to_the_top_eV": -0.03, "rev-vdW-DF2_prefactor_over_the_top_at_300_°C_per_s": "5.7e+12", "log10_rate_constant_per_s": {"rev-vdW-DF2": [2.9, 4.7, 5.9], "r²SCAN+rVV10": [2.0, 4.0, 5.3], "optB88-vdW": [2.7, 4.5, 5.8], "RPBE": [2.6, 4.4, 5.7], "range": [0.9, 0.7, 0.6], "range_without_RPBE": [0.9, 0.7, 0.6]}}}, "in_rev-vdW-DF2": {"apart": {"cyclo[CCCH2CH2CCHCH2CH]*": "C to 2 Rh (×3); C to 1 Rh (×2)", "cyclo[CCCH2CH2CCCH2CH]*": "C to 2 Rh (×4); C to 1 Rh", "H*": "H to 2 Rh"}, "along_the_path": {"before": {"eV_against_the_top_on_the_structures_mesh": -0.28, "parting_C10–H11_Å": 1.11, "bonded": "C to 2 Rh (×3); C to 1 Rh (×2)"}, "top": {"eV_against_the_top_on_the_structures_mesh": 0.0, "parting_C10–H11_Å": 1.57, "bonded": "C to 2 Rh (×4); H to 1 Rh; C to 1 Rh"}, "after": {"eV_against_the_top_on_the_structures_mesh": -0.6, "parting_C10–H11_Å": 2.83, "bonded": "C to 2 Rh (×4); H to 2 Rh; C to 1 Rh"}}, "at_the_top": {"bonds_to_the_slab_Å": {"C1–Rh(s)": [2.04, 2.12], "C2–Rh(s)": [2.11, 2.15], "C9–Rh(s)": [2.05, 2.14], "C10–Rh(s)": [2.05, 2.28], "H11–Rh(s)": [1.64], "C15–Rh(s)": [2.27]}, "own_bonds_Å": {"C1–C2": 1.46, "C2–C3": 1.52, "C3–C6": 1.56, "C6–C9": 1.51, "C9–C10": 1.4, "C10–C12": 1.52, "C1–C15": 1.48, "C12–C15": 1.54}, "bader_charge_e": -0.64, "bader_charges_e": {"C1": -0.22, "C2": -0.2, "C3": 0.04, "C6": 0.04, "C9": -0.21, "C10": -0.17, "C12": 0.06, "C15": -0.09}, "work_function_eV": {"clean": 5.15, "with_it": 4.43}, "d_band_centre_of_the_bonded_atoms_when_clean_eV": -1.73, "largest_move_of_a_slab_atom_Å": 0.2, "wavenumbers_cm-1": "805i 151 186 208 220 247 294 305 347 361 376 395 498 535 568 608 655 684 750 774 814 840 858 941 952 991 1016 1043 1124 1144 1169 1195 1228 1238 1283 1285 1358 1399 1403 1429 1777 2734 2891 2904 2920 2955 2955 2992", "structure_Å": "C1 0.00 0.00 0.53; C2 1.05 -1.00 0.67; C3 1.91 -1.03 1.93; H4 2.26 -2.07 2.11; H5 1.26 -0.77 2.78; C6 3.19 -0.15 1.93; H7 4.01 -0.76 1.47; H8 3.52 0.00 2.98; C9 3.14 1.20 1.24; C10 2.15 2.18 1.39; H11 2.63 3.63 1.74; C12 0.83 1.94 2.11; H13 0.98 1.29 2.99; H14 0.43 2.90 2.47; C15 -0.18 1.35 1.12; H16 -1.23 1.55 1.39; Rh(s) -0.23 0.39 -1.46; Rh(s) -1.62 -1.27 0.02; Rh(s) 1.87 -1.30 -1.26; Rh(s) 0.44 -2.98 0.05; Rh(s) 2.24 1.26 -0.70; Rh(s) 4.63 2.00 0.07; Rh(s) 2.45 3.76 0.12; Rh(s) 0.00 2.85 -0.57"}}, "run_times": ["a search for a fragment's poses with the learned potential PET-MAD (88 atoms): 795 s on 16 vCPUs (Intel Xeon).", "a search for a step's saddles with the learned potential PET-MAD (88 atoms): 1,336 s on 16 vCPUs (Intel Xeon).", "rev-vdW-DF2 search for a saddle and its ends in our DFT code, with the learned potential PET-MAD choosing the steps (88 atoms): 808 s on 16 vCPUs (AMD EPYC).", "rev-vdW-DF2 relaxation of a slab in our DFT code (72 atoms): 34 s on 16 vCPUs (AMD EPYC).", "rev-vdW-DF2 single point on a slab in our DFT code, with a search for lower electronic states, 3 runs (72 to 88 atoms): 25 to 366 s each on 16 vCPUs (AMD EPYC).", "r²SCAN+rVV10 single point on a slab in our DFT code, with a search for lower electronic states, 2 runs (72 to 88 atoms): 122 to 362 s each on 16 vCPUs (AMD EPYC, Intel Xeon).", "optB88-vdW single point on a slab in our DFT code, with a search for lower electronic states, 2 runs (72 to 88 atoms): 38 to 76 s each on 16 vCPUs (AMD EPYC).", "RPBE single point on a slab in our DFT code, with a search for lower electronic states, 2 runs (72 to 88 atoms): 29 to 38 s each on 16 vCPUs (AMD EPYC).", "searches for saddles and their ends with a learned potential, and not DFT (88 atoms): 23 s on one shared H100.", "rev-vdW-DF2 force constants of an adsorbate by finite differences in our DFT code, 3 runs (88 atoms): 526 to 1,034 s each on 16 vCPUs (AMD EPYC, Intel Xeon)."]}